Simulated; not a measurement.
{"formula": "Ba4Co6F19", "space_group": "C2", "property": "band gap and magnetic moments under pressure", "method": {"name": "r²SCAN+U (U = 2.3 eV on Co), from cells of slightly less and more volume with the shape and atoms relaxed, at 0 K", "program": "dft", "known_error": "In our tests of r²SCAN on nine mostly stiff crystals without moments, the gap's dE/d ln V was on average 1.0 eV from the measured one and its dE/dP 7 meV per GPa, though a soft crystal's error per GPa can be many times that, and those tests say nothing of a magnet's slopes."}, "notes": ["The remaining notes are on the crystal's structure and ground state.", "In our tests on five chlorides and bromides, the gap in r²SCAN with a U was up to 1.5 eV too narrow. We have tested no fluoride, whose gap may be several eV too narrow.", "r²SCAN+U can choose the wrong magnetic order, or give one to a crystal that really has none.", "With a U, an order of the d orbitals can distort a crystal far more than it really does."], "caution": "Some of these results are doubtful; see the notes after them.", "values": {"gap_slope_with_pressure_meV_per_GPa": null, "gap_slope_with_log_volume_eV": null, "least_direct_gap_slope_with_log_volume_eV": null, "log_moment_slope_with_log_volume": -0.01, "hydrostatic_bulk_modulus_GPa": 65.1}, "structure": {"cell": {"a": 13.313, "b": 9.456, "c": 9.352, "beta": 134.47}, "sites": [["Ba", "4c", 0.1666, 0, 0.5], ["Ba", "4c", 0.1667, 0.3332, 0.8343], ["Co", "2a", 0, 0.0038, 0], ["Co", "2a", 0, 0.327, 0], ["Co", "4c", 0.0019, 0.6704, 0.1402], ["Co", "4c", 0.1579, 0.6666, 0.6569], ["F", "2b", 0, 0.1677, 0.5], ["F", "2b", 0, 0.5162, 0.5], ["F", "2b", 0, 0.817, 0.5], ["F", "4c", 0.0003, 0.1661, 0.1484], ["F", "4c", 0.0415, 0.453, 0.2088], ["F", "4c", 0.0468, 0.8844, 0.8754], ["F", "4c", 0.1662, 0.6283, 0.8764], ["F", "4c", 0.1691, 0.7097, 0.4565], ["F", "4c", 0.1758, 0.6591, 0.174], ["F", "4c", 0.2115, 0.3342, 0.171], ["F", "4c", 0.2119, 0.9976, 0.254]], "relaxed_in": "r²SCAN+U (U = 2.3 eV on Co)", "starting_structure": "a calculated one from the Alexandria database"}, "ground_state": {"method": "r²SCAN+U", "program": "dft", "energy_above_hull_meV_per_atom": 48, "band_gap_eV": 1.29, "magnetic_order": "ferrimagnetic"}, "notes_on_the_results": {"notes": ["With 2% less and more volume (steps of 0.02 in ln V), and the shape and atoms relaxed, in the same magnetic order, the pressure changes by +1.35 and −1.26 GPa, which is a bulk modulus of 65.1 GPa. Each 1% of volume changes a by 0.29%, b by 0.43% and c by 0.26%, and the angles too.", "The r²SCAN+U gap changes by −15 meV when squeezed and by −2 meV when stretched. Those make no single slope. The squeezed side alone gives a dE/d ln V of 0.77 eV and the stretched side −0.09, and neither counts as a result.", "The least direct gap changes by −14 meV when squeezed and by −7 meV when stretched. Those make no single slope. The squeezed side alone gives a dE/d ln V of 0.72 eV and the stretched side −0.35, and neither counts as a result.", "The integral of the spin density's size, which is 0.59 μB per atom, changes by +0.03% when squeezed and by −0.01% when stretched, so d ln m/d ln V is −0.01. The net moment doesn't change.", "The remaining notes are on the crystal's structure and ground state.", "The crystal's relaxation began in space group I23 with 29 atoms in the primitive cell, and didn't keep that symmetry.", "The lowest calculated mixture of competing phases rests on the fitted energy of Co, with which that metal's compounds are usually off by 0.1 eV for each of its atoms, and seldom by over 0.3. Alloys and other metal-rich compounds of Co are left out in r²SCAN+U, and one of them might lower the mixture."]}, "run_times": {"this_property": ["r²SCAN+U relaxation in a fixed cell, 9 runs (29 atoms, 105 k-points, spin-polarised): from 2.3 min (4 steps) to 9.6 min (6 steps) on 16 vCPUs, summing to 49 min.", "r²SCAN+U single point with band energies, 3 runs (29 atoms, 105 k-points, spin-polarised): from 84 s to 2.7 min (both of those: bands at 52 k-points) on 16 vCPUs, summing to 5.6 min.", "Together these used 15 vCPU-hours."]}}